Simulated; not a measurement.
{"formula": "ZrO2", "space_group": "P4_2/nmc", "property": "a dopant's or impurity's charge states, levels and formation energy", "of": {"defect": "interstitial Cr"}, "series": ["Guests between the atoms in ZrO2 (P4_2/nmc)", "Cr between the atoms in different crystals"], "results": {"r²SCAN": {"method": {"name": "r²SCAN supercell at one k-point, searched from several starting structures in PBEsol, corrected for its size, and set against HSE06's band edges, with the energies of the states that are stable or nearly so from a larger supercell of 144 atoms", "program": "VASP 6.6.1 for the supercells and the alignment of the band edges, and our DFT code for the host's permittivities, gap in HSE06 and competing phases, with our own scripts for the search, the relaxations and the size correction", "known_error": "As it's run here, against 10 measured levels of interstitials (all in Si or Ge), this method was 0.08 eV off on average, or 7% of the gap (18% at worst), where guessing mid-gap is 27% off. Any that it didn't find in the gap (2) count as at its edge. That passed our mark. The tests of the method as it's run here weren't blind: the calculation, and our rules for which values count, were refined after results on those cases had been seen, though nothing was fitted to them. Formation energies were checked only for 8 interstitial 3d metals in Si, and were 0.43 eV (16%) from measured ones on average, and mostly too low.", "formation_energies": "They are VASP's, all lowered by 0.13 eV, which is our DFT code's difference from it on single points at a charge of +3, each with its own elements. That is because VASP's PAW files here are lighter. At a charge of +6 the shifted energy still lies about 0.11 eV above our DFT code's."}, "values": {"host_band_gap_in_HSE06_eV": 5.71, "stable_charges": null, "transition_levels": [{"charges": "+6/+5", "above_valence_band_eV": null, "below_conduction_band_eV": null}, {"charges": "+5/+4", "above_valence_band_eV": null, "below_conduction_band_eV": null}, {"charges": "+4/+3", "above_valence_band_eV": 1.74, "below_conduction_band_eV": 3.97}, {"charges": "+3/+2", "above_valence_band_eV": 3.73, "below_conduction_band_eV": 1.98}, {"charges": "+2/+1", "above_valence_band_eV": 3.96, "below_conduction_band_eV": 1.75}, {"charges": "+1/0", "above_valence_band_eV": 4.78, "below_conduction_band_eV": 0.93}], "formation_energy_with_fermi_level_at_valence_band_top_eV": {"+6": null, "+5": null, "+4": -9.97, "+3": -8.23, "+2": -4.51, "+1": -0.54, "0": 4.24}, "formation_energy_with_fermi_level_in_mid_gap_eV": 0.33, "growth_for_these_energies": {"favours_the_defect": "most", "chemical_potentials_from_elements_at_0_K_eV": {"Cr": 0.0}, "in_equilibrium_with": ["elemental Cr"]}, "unpaired_electrons": {"+6": 0, "+5": 3, "+4": 2, "+3": 3, "+2": 2, "+1": 1, "0": 0}}, "bader_charges": {"method": "Bader's partition of r²SCAN's density in our DFT code, on VASP's structures and spins, in units of e. They are usually much smaller than formal charges.", "by_the_cell's_charge": {"+6": {"guest": 2.13, "nearest_neighbours": [{"element": "O", "count": 4, "mean_charge": -0.99, "in_the_perfect_crystal": -1.35}]}, "+5": {"guest": 1.96, "nearest_neighbours": [{"element": "O", "count": 6, "mean_charge": -1.24, "in_the_perfect_crystal": -1.35}]}, "+4": {"guest": 1.94, "nearest_neighbours": [{"element": "O", "count": 6, "mean_charge": -1.24, "in_the_perfect_crystal": -1.35}]}, "+3": {"guest": 1.75, "nearest_neighbours": [{"element": "O", "count": 6, "mean_charge": -1.3, "in_the_perfect_crystal": -1.35}]}, "+2": {"guest": 1.48, "nearest_neighbours": [{"element": "O", "count": 6, "mean_charge": -1.32, "in_the_perfect_crystal": -1.35}]}, "+1": {"guest": 1.18, "nearest_neighbours": [{"element": "O", "count": 6, "mean_charge": -1.34, "in_the_perfect_crystal": -1.35}]}, "0": {"guest": 0.98, "nearest_neighbours": [{"element": "Zr", "count": 1, "mean_charge": 2.38, "in_the_perfect_crystal": 2.7}, {"element": "O", "count": 6, "mean_charge": -1.34, "in_the_perfect_crystal": -1.35}]}}}, "second_code": {"method": "Our DFT code repeated the stable states in r²SCAN as single points on VASP's structures and spins, with its own PAW files and its own energies of the elements. It then searched each for a lower electronic state, with the spin free and the atoms held. The structures, the band edges, any change in a larger supercell and any hydrogen-like estimate are taken from the first calculation, so those aren't checked.", "levels_above_valence_band": {"(+4/+3)": {"VASP_eV": 1.74, "dft_eV": 1.76, "difference_as_percent_of_the_gap": 0.4}, "(+3/+2)": {"VASP_eV": 3.73, "dft_eV": 3.75, "difference_as_percent_of_the_gap": 0.5}, "(+2/+1)": {"VASP_eV": 3.96, "dft_eV": 4.01, "difference_as_percent_of_the_gap": 0.8}, "(+1/0)": {"VASP_eV": 4.78, "dft_eV": 4.8, "difference_as_percent_of_the_gap": 0.4}}, "formation_energy_from_the_elements_in_mid_gap": {"VASP_eV": 0.46, "dft_eV": 0.33, "difference_as_percent": -28.1}, "search_by_charge": {"+6": "It found no state more than 0.05 eV lower.", "+5": "It found no state more than 0.05 eV lower.", "+4": "It found no state more than 0.05 eV lower.", "+3": "It found no state more than 0.05 eV lower.", "+2": "It found no state more than 0.05 eV lower.", "+1": "It found no state more than 0.05 eV lower.", "0": "It found no state more than 0.05 eV lower."}}, "g0w0": {"method": "Our DFT code ran G₀W₀ from r²SCAN, without spin–orbit coupling, on the host's own cell, with a k-mesh of 4×4×3, and on the defect's closed shells, with the supercell's 60 sites and one k-point. A closed shell's quasiparticle gives the level with the atoms held, and our own code corrects that for the cell's size, taking its charge as a point. VASP's energy of the relaxation that follows is added where an electron leaves, and subtracted where one arrives. A level that takes several electrons at once is the mean of its steps. These levels weren't converged in the cell's size or checked against measurements, and a d or f level can depend strongly on the functional from which G₀W₀ starts.", "host's_gap_eV": 6.01, "levels": {"(+1/0)": {"r²SCAN's_level_as_percent_of_HSE06's_gap": 84, "G₀W₀'s_level_above_its_valence_band_eV": 4.71, "as_percent_of_its_gap": 78, "steps": [{"from_charge": 0, "to_charge": 1, "G₀W₀'s_level_with_the_atoms_held_eV": 3.88, "r²SCAN's_relaxation_energy_eV": 0.76, "change_in_a_larger_supercell_eV": 0.06}]}}}}, "HSE06": {"method": {"name": "HSE06 supercell at one k-point, with the atoms relaxed from where r²SCAN left them after a search in PBEsol, and also from where the other hybrid did, and corrected for its size, with r²SCAN's changes of energy in a larger supercell of 144 atoms", "program": "Our DFT code, after the semilocal runs in VASP 6.6.1, with our own scripts for the search, the relaxations and the size correction", "known_error": "As it's run here, against 9 measured levels of interstitials (all in Si or Ge), this method was 0.13 eV off on average, or 12% of the gap (28% at worst), where guessing mid-gap is 26% off. Any that it didn't find in the gap (2) count as at its edge. That missed our pass mark, since it lacked over a fifth of the levels. It gave no value for 1 more. The tests of the method as it's run here weren't blind: the calculation, and our rules for which values count, were refined after results on those cases had been seen, though nothing was fitted to them."}, "values": {"host_band_gap_eV": 5.71, "stable_charges": null, "transition_levels": [{"charges": "+5/+4", "above_valence_band_eV": null, "below_conduction_band_eV": null}, {"charges": "+4/+3", "above_valence_band_eV": 1.43, "below_conduction_band_eV": 4.28}, {"charges": "+3/+2", "above_valence_band_eV": 3.87, "below_conduction_band_eV": 1.84}, {"charges": "+2/+1", "above_valence_band_eV": 4.21, "below_conduction_band_eV": 1.5}, {"charges": "+1/0", "above_valence_band_eV": 5.04, "below_conduction_band_eV": 0.67}], "capture_of_a_carrier": {"charge_before": 2, "captures": "hole", "zero_phonon_line_eV": 3.87, "relaxation_energy_eV": 1.02, "mean_phonon_energy_meV": 64, "huang_rhys_factor": 16.0, "classical_barrier_to_nonradiative_capture_eV": 1.98, "emission_peak_if_radiative_eV": 2.85, "emission_width_at_300_K_eV": 0.66}}}, "DD-RSH-CAM": {"method": {"name": "DD-RSH-CAM supercell at one k-point, with the atoms relaxed from where r²SCAN left them after a search in PBEsol, and also from where the other hybrid did, and corrected for its size, with r²SCAN's changes of energy in a larger supercell of 144 atoms", "program": "Our DFT code, after the semilocal runs in VASP 6.6.1, with our own scripts for the search, the relaxations and the size correction", "known_error": "As it's run here, against 9 measured levels of interstitials (all in Si or Ge), this method was 0.23 eV off on average, or 20% of the gap (54% at worst), and mostly too high, where guessing mid-gap is 26% off. Any that it didn't find in the gap (2) count as at its edge. That missed our pass mark, since it lacked over a fifth of the levels. It gave no value for 1 more. The tests of the method as it's run here weren't blind: the calculation, and our rules for which values count, were refined after results on those cases had been seen, though nothing was fitted to them."}, "values": {"host_band_gap_eV": 6.64, "stable_charges": null, "transition_levels": [{"charges": "+5/+4", "above_valence_band_eV": null, "below_conduction_band_eV": null}, {"charges": "+4/+3", "above_valence_band_eV": 1.87, "below_conduction_band_eV": 4.77}, {"charges": "+3/+2", "above_valence_band_eV": 4.85, "below_conduction_band_eV": 1.79}, {"charges": "+2/+1", "above_valence_band_eV": 5.3, "below_conduction_band_eV": 1.34}, {"charges": "+1/0", "above_valence_band_eV": 5.85, "below_conduction_band_eV": 0.79}], "capture_of_a_carrier": {"charge_before": 4, "captures": "electron", "zero_phonon_line_eV": 4.77, "relaxation_energy_eV": 1.68, "mean_phonon_energy_meV": 52, "huang_rhys_factor": 32.2, "classical_barrier_to_nonradiative_capture_eV": 1.41, "emission_peak_if_radiative_eV": 3.08, "emission_width_at_300_K_eV": 0.8}}}}, "formation_energy_from_the_elements_in_mid_gap": {"about": "The guest comes from its element at 0 K, and any atom that it replaces returns to its own, so no compound limits their chemical potentials. The Fermi level is in the middle of HSE06's gap, and each method has its own lowest charge there. The elements have r²SCAN's structures and magnetic orders in each method, but for weak moments and moves worth under 0.05 eV, and any change that r²SCAN found in a larger supercell is added in each. Unless it's noted otherwise, the r²SCAN and rev-vdW-DF2 values are VASP's, shifted by our DFT code's difference from it on single points in r²SCAN. The HSE06 value comes from the same code and supercells as its levels, with no dispersion forces. The rev-vdW-DF2 value comes from single points in VASP on r²SCAN's structures and spins, at each charge within 0.5 eV of the lowest in r²SCAN. HSE06's and rev-vdW-DF2's formation energies haven't been checked against measurements.", "r²SCAN": {"program": "VASP, shifted towards our DFT code", "charge": 3, "energy_eV": 0.33}, "HSE06": {"no_value": "It isn't settled in this method."}, "rev-vdW-DF2": {"program": "VASP, shifted towards our DFT code", "charge": 3, "energy_eV": 1.06}, "agreement": {"on_the_sign": "they agree", "spread_eV": 0.73, "spread_as_percent_of_the_mean_size": 105}}, "explaining_quantities": {"about": "These are for the first supercell, and the charges that came out stable, except those whose energy is only an estimate. Each functional relaxes from the last one's structure, and stops once it's predicted to gain under 8 meV more (16 in r²SCAN, after its first step), so distances may be a few hundredths of an Å off its own minimum, or still the last one's. One k-point can split bonds that should be equal, by as much as 6% for a soft centre in a narrow gap, and so a splitting of that size doesn't show a real distortion. A guest's move off its site may be false too. Orbitals are Kohn–Sham ones at the supercell's one k-point, which misses the band edges, and count from that functional's own valence-band top with no correction for the cell's charge, so they aren't transition levels. The nearest atoms needn't all be bonded.", "host_band_edges_on_r²SCAN's_structure_with_the_mean_potentials_aligned": {"r²SCAN": {"valence_band_top_eV": 0.0, "conduction_band_bottom_eV": 4.59}, "HSE06": {"valence_band_top_eV": -0.72, "conduction_band_bottom_eV": 4.99}}, "host_static_permittivity_in_r²SCAN_principal_values": [18.0, 76.2, 76.2], "r²SCAN": {"moments_and_shares": "within VASP's atomic spheres", "by_charge": {"+6": {"is_settled": false, "nearest_atoms_Å": {"O": [1.71, 1.71, 1.71, 1.71]}, "largest_move_of_a_host_atom_Å": 0.38, "the_cell's_moment_μB": 0, "highest_filled_orbital": {"eV": -0.16, "percent_on_the_guest": 3}, "lowest_empty_orbital": {"eV": 0.8, "percent_on_the_guest": 63}}, "+5": {"is_settled": false, "nearest_atoms_Å": {"O": [1.79, 1.82, 1.85, 1.87, 2.03, 2.04]}, "largest_move_of_a_host_atom_Å": 0.58, "the_cell's_moment_μB": 3, "moment_on_the_guest_μB": 1.74, "highest_filled_orbital": {"eV": 0.84, "percent_on_the_guest": 63}, "lowest_empty_orbital": {"eV": 1.84, "percent_on_the_guest": 70}}, "+4": {"is_settled": false, "no_atom_moved_in_this_functional": true, "nearest_atoms_Å": {"O": [1.8, 1.81, 1.86, 1.87, 2.03, 2.04]}, "largest_move_of_a_host_atom_Å": 0.48, "the_cell's_moment_μB": 2, "moment_on_the_guest_μB": 1.73, "highest_filled_orbital": {"eV": 0.69, "percent_on_the_guest": 59}, "lowest_empty_orbital": {"eV": 1.81, "percent_on_the_guest": 69}}, "+3": {"is_settled": false, "no_atom_moved_in_this_functional": true, "nearest_atoms_Å": {"O": [1.92, 1.92, 1.95, 1.95, 1.96, 1.96]}, "largest_move_of_a_host_atom_Å": 0.58, "the_cell's_moment_μB": 3, "moment_on_the_guest_μB": 2.43, "highest_filled_orbital": {"eV": 1.06, "percent_on_the_guest": 70}, "lowest_empty_orbital": {"eV": 3.66, "percent_on_the_guest": 53}}, "+2": {"is_settled": false, "nearest_atoms_Å": {"O": [1.94, 1.94, 2.0, 2.0, 2.02, 2.02]}, "largest_move_of_a_host_atom_Å": 0.42, "the_cell's_moment_μB": 2, "moment_on_the_guest_μB": 1.75, "highest_filled_orbital": {"eV": 2.72, "percent_on_the_guest": 58}, "lowest_empty_orbital": {"eV": 3.85, "percent_on_the_guest": 48}}, "+1": {"is_settled": false, "nearest_atoms_Å": {"O": [2.01, 2.01, 2.06, 2.06, 2.09, 2.09], "Zr": [2.48]}, "largest_move_of_a_host_atom_Å": 0.27, "the_cell's_moment_μB": 1, "moment_on_the_guest_μB": 0.94, "highest_filled_orbital": {"eV": 2.61, "percent_on_the_guest": 62}, "lowest_empty_orbital": {"eV": 4.39, "percent_on_the_guest": 47}}, "0": {"is_settled": false, "nearest_atoms_Å": {"O": [2.02, 2.02, 2.03, 2.03, 2.15, 2.15], "Zr": [2.41]}, "largest_move_of_a_host_atom_Å": 0.32, "the_cell's_moment_μB": 0, "highest_filled_orbital": {"eV": 3.46, "percent_on_the_guest": 66}, "lowest_empty_orbital": {"eV": 4.81, "percent_on_the_guest": 1}}}}, "HSE06": {"moments_and_shares": "Hirshfeld's and Voronoi's, in our DFT code", "by_charge": {"+5": {"is_settled": false, "nearest_atoms_Å": {"O": [1.78, 1.81, 1.84, 1.85, 2.02, 2.03]}, "largest_move_of_a_host_atom_Å": 0.59, "the_cell's_moment_μB": 3, "moment_on_the_guest_μB": 1.76, "highest_filled_orbital": {"eV": 0.25, "percent_on_the_guest": 42}, "lowest_empty_orbital": {"eV": 3.26, "percent_on_the_guest": 64}}, "+4": {"is_settled": false, "nearest_atoms_Å": {"O": [1.79, 1.79, 1.85, 1.85, 2.03, 2.03]}, "largest_move_of_a_host_atom_Å": 0.5, "the_cell's_moment_μB": 2, "moment_on_the_guest_μB": 1.76, "highest_filled_orbital": {"eV": 0.21, "percent_on_the_guest": 37}, "lowest_empty_orbital": {"eV": 3.23, "percent_on_the_guest": 62}}, "+3": {"is_settled": false, "nearest_atoms_Å": {"O": [1.93, 1.93, 1.95, 1.95, 1.97, 1.97]}, "largest_move_of_a_host_atom_Å": 0.6, "the_cell's_moment_μB": 3, "moment_on_the_guest_μB": 2.55, "highest_filled_orbital": {"eV": 0.53, "percent_on_the_guest": 51}, "lowest_empty_orbital": {"eV": 5.12, "percent_on_the_guest": 39}}, "+2": {"is_settled": false, "nearest_atoms_Å": {"O": [1.95, 1.95, 2.01, 2.01, 2.02, 2.02]}, "largest_move_of_a_host_atom_Å": 0.45, "the_cell's_moment_μB": 2, "moment_on_the_guest_μB": 1.8, "highest_filled_orbital": {"eV": 2.88, "percent_on_the_guest": 58}, "lowest_empty_orbital": {"eV": 5.25, "percent_on_the_guest": 27}}, "+1": {"is_settled": false, "nearest_atoms_Å": {"O": [2.03, 2.03, 2.07, 2.07, 2.09, 2.09], "Zr": [2.51]}, "largest_move_of_a_host_atom_Å": 0.29, "the_cell's_moment_μB": 1, "moment_on_the_guest_μB": 0.97, "highest_filled_orbital": {"eV": 2.85, "percent_on_the_guest": 59}, "lowest_empty_orbital": {"eV": 5.83, "percent_on_the_guest": 26}}, "0": {"is_settled": false, "nearest_atoms_Å": {"O": [2.03, 2.03, 2.04, 2.04, 2.14, 2.14], "Zr": [2.43]}, "largest_move_of_a_host_atom_Å": 0.34, "the_cell's_moment_μB": 0, "highest_filled_orbital": {"eV": 3.71, "percent_on_the_guest": 63}, "lowest_empty_orbital": {"eV": 5.97, "percent_on_the_guest": 1}}}}, "DD-RSH-CAM": {"moments_and_shares": "Hirshfeld's and Voronoi's, in our DFT code", "by_charge": {"+5": {"is_settled": false, "nearest_atoms_Å": {"O": [1.78, 1.8, 1.83, 1.84, 2.01, 2.02]}, "largest_move_of_a_host_atom_Å": 0.59, "the_cell's_moment_μB": 3, "moment_on_the_guest_μB": 1.84, "highest_filled_orbital": {"eV": -0.04, "percent_on_the_guest": 0}, "lowest_empty_orbital": {"eV": 4.38, "percent_on_the_guest": 66}}, "+4": {"is_settled": false, "nearest_atoms_Å": {"O": [1.9, 1.93, 1.93, 1.94, 1.98, 1.98]}, "largest_move_of_a_host_atom_Å": 0.62, "the_cell's_moment_μB": 4, "moment_on_the_guest_μB": 2.64, "highest_filled_orbital": {"eV": 0.04, "percent_on_the_guest": 26}, "lowest_empty_orbital": {"eV": 4.47, "percent_on_the_guest": 0}}, "+3": {"is_settled": false, "nearest_atoms_Å": {"O": [1.93, 1.93, 1.94, 1.94, 1.96, 1.97]}, "largest_move_of_a_host_atom_Å": 0.64, "the_cell's_moment_μB": 3, "moment_on_the_guest_μB": 2.65, "highest_filled_orbital": {"eV": 0.04, "percent_on_the_guest": 13}, "lowest_empty_orbital": {"eV": 6.36, "percent_on_the_guest": 24}}, "+2": {"is_settled": false, "nearest_atoms_Å": {"O": [1.94, 1.94, 2.01, 2.01, 2.02, 2.02]}, "largest_move_of_a_host_atom_Å": 0.47, "the_cell's_moment_μB": 2, "moment_on_the_guest_μB": 1.99, "highest_filled_orbital": {"eV": 3.37, "percent_on_the_guest": 53}, "lowest_empty_orbital": {"eV": 6.42, "percent_on_the_guest": 14}}, "+1": {"is_settled": false, "nearest_atoms_Å": {"O": [2.03, 2.03, 2.08, 2.08, 2.08, 2.08], "Zr": [2.51]}, "largest_move_of_a_host_atom_Å": 0.31, "the_cell's_moment_μB": 1, "moment_on_the_guest_μB": 1.19, "highest_filled_orbital": {"eV": 3.33, "percent_on_the_guest": 57}, "lowest_empty_orbital": {"eV": 6.91, "percent_on_the_guest": 1}}, "0": {"is_settled": false, "nearest_atoms_Å": {"O": [2.09, 2.09, 2.15, 2.15, 2.18, 2.18], "Zr": [2.6]}, "largest_move_of_a_host_atom_Å": 0.26, "the_cell's_moment_μB": 2, "moment_on_the_guest_μB": 2.65, "highest_filled_orbital": {"eV": 4.51, "percent_on_the_guest": 29}, "lowest_empty_orbital": {"eV": 6.85, "percent_on_the_guest": 6}}}}}, "structure": {"host": {"relaxed_in": "r²SCAN", "relaxed_by": "our DFT code", "origin_choice": 2, "cell": {"a": 3.601, "c": 5.227}, "sites": [["Zr", "2a", 0.75, 0.25, 0.75], ["O", "4d", 0.25, 0.25, 0.0532]], "starting_structure": "a calculated one from the Materials Project"}, "defect_in_r²SCAN": {"supercell_vectors_Å": [[3.601, 7.202, -5.227], [3.601, 7.202, 5.227], [7.202, -3.601, -5.227]], "the_16_nearest_atoms_from_the_guest_by_charge_Å": {"+6, not settled": [["O", 1.48, 0.06, -0.85], ["O", -0.07, 1.48, 0.85], ["O", -1.48, -0.07, -0.85], ["O", 0.07, -1.48, 0.85], ["O", -0.18, 1.75, -1.6], ["O", 1.75, 0.19, 1.61], ["O", -1.76, -0.18, 1.6], ["O", 0.19, -1.76, -1.61], ["Zr", -1.99, 2.02, -0.13], ["Zr", 2.03, 1.98, 0.13], ["Zr", -2.03, -1.98, 0.13], ["Zr", 1.98, -2.03, -0.14], ["Zr", 0.0, 0.0, -2.89], ["Zr", 0.0, 0.0, 2.89], ["O", -1.66, 3.47, 1.4], ["O", 1.87, 0.0, -3.64]], "+5, not settled": [["O", -1.79, -0.02, -0.11], ["O", 1.7, 0.0, -0.66], ["O", 0.11, 1.38, 1.23], ["O", 0.13, -1.4, 1.23], ["O", -0.21, 1.57, -1.28], ["O", -0.16, -1.58, -1.27], ["Zr", 0.18, -0.02, -2.69], ["Zr", -1.82, 2.03, 0.38], ["Zr", -1.8, -2.06, 0.46], ["O", 2.1, 0.0, 1.92], ["Zr", 2.17, -1.83, 0.5], ["Zr", 2.15, 1.86, 0.51], ["O", -1.68, -0.06, 2.51], ["Zr", 0.31, -0.04, 3.1], ["O", -1.72, -0.08, -3.31], ["O", -3.36, -1.79, -1.06]], "+4, not settled": [["O", -1.74, -0.02, -0.48], ["O", 1.73, 0.03, -0.52], ["O", 0.03, -1.4, 1.23], ["O", 0.01, 1.4, 1.23], ["O", 0.04, -1.59, -1.26], ["O", -0.07, 1.61, -1.26], ["Zr", 0.03, 0.01, -2.66], ["Zr", -1.97, 1.92, 0.49], ["O", -1.88, -0.05, 2.08], ["O", 1.92, 0.03, 2.05], ["Zr", 2.02, -1.89, 0.51], ["Zr", -1.99, -1.92, 0.59], ["Zr", 2.01, 1.92, 0.58], ["Zr", 0.02, 0.0, 3.1], ["O", -1.87, -0.06, -3.29], ["O", 1.92, 0.04, -3.32]], "+3, not settled": [["O", -1.9, 0.0, -0.32], ["O", 1.89, 0.01, -0.34], ["O", 0.02, -1.44, 1.32], ["O", 0.01, 1.44, 1.32], ["O", 0.02, -1.56, -1.19], ["O", -0.04, 1.56, -1.19], ["Zr", 0.02, 0.0, -2.61], ["Zr", -1.98, 1.88, 0.66], ["Zr", -1.98, -1.88, 0.69], ["Zr", 2.01, -1.86, 0.67], ["Zr", 2.0, 1.87, 0.69], ["O", -1.88, -0.03, 2.23], ["O", 1.91, 0.02, 2.21], ["Zr", 0.01, 0.0, 3.18], ["O", -1.89, -0.05, -3.18], ["O", 1.92, 0.05, -3.19]], "+2, not settled": [["O", -1.91, 0.02, -0.33], ["O", 1.91, -0.02, -0.34], ["O", 0.03, 1.66, -1.11], ["O", -0.02, -1.67, -1.11], ["O", 0.0, -1.48, 1.38], ["O", -0.01, 1.49, 1.38], ["Zr", 0.0, 0.0, -2.43], ["Zr", 1.95, 1.88, 0.67], ["Zr", -1.95, -1.89, 0.67], ["Zr", 1.98, -1.87, 0.69], ["Zr", -1.99, 1.87, 0.69], ["O", 1.88, 0.02, 2.23], ["O", -1.89, 0.01, 2.23], ["Zr", 0.0, 0.0, 3.18], ["O", 1.88, 0.05, -3.13], ["O", -1.89, -0.04, -3.13]], "+1, not settled": [["O", 0.0, 1.93, 0.57], ["O", 0.0, -1.93, 0.57], ["O", -1.69, 0.0, 1.19], ["O", 1.68, 0.0, 1.19], ["O", -1.61, 0.0, -1.33], ["O", 1.61, 0.0, -1.33], ["Zr", 0.0, 0.01, 2.48], ["Zr", 1.85, -1.9, -0.44], ["Zr", -1.85, 1.9, -0.44], ["Zr", -1.86, -1.91, -0.44], ["Zr", 1.85, 1.91, -0.44], ["O", 0.01, -1.84, -2.02], ["O", 0.0, 1.85, -2.01], ["Zr", 0.0, 0.0, -3.03], ["O", 0.02, -1.86, 3.3], ["O", -0.02, 1.87, 3.3]], "0, not settled": [["O", 1.68, 0.0, 1.11], ["O", -1.69, -0.01, 1.11], ["O", 0.01, 1.97, 0.5], ["O", -0.01, -1.97, 0.49], ["O", -1.6, 0.01, -1.43], ["O", 1.6, 0.01, -1.43], ["Zr", 0.0, 0.01, 2.41], ["Zr", 1.8, -1.88, -0.57], ["Zr", -1.8, 1.89, -0.57], ["Zr", -1.81, -1.88, -0.58], ["Zr", 1.81, 1.89, -0.58], ["O", 0.01, -1.86, -2.16], ["O", 0.0, 1.87, -2.15], ["Zr", 0.0, 0.01, -3.13], ["O", 0.03, -1.87, 3.2], ["O", -0.03, 1.89, 3.21]]}}}, "notes": {"on all the methods": ["Charges from +6 to 0 were calculated, in a supercell of 60 atoms whose images lie 9.6 Å apart. There, at one mean-value k-point, away from Γ, VASP relaxed 116 defect structures with PBEsol, and then, with r²SCAN, the best at each charge that the defect held. A relaxation stops, often at its first step in the second functional, once it is predicted to gain under 4 meV more in the first or 8 meV in the second (16 after its first step), and that gain is counted. One that runs out of steps may have up to 50 meV left. The size correction (after Kumagai and Oba) uses a static permittivity of 18 to 76 by axis. Of the structures in PBEsol, 68 began from random places, at charges of +6, +5, +4, +3, +2, +1 and 0, and eight of these came to no usable end. Where PBEsol left other forms near the best there, the lowest few were relaxed in r²SCAN too. Last, four in PBEsol began from the best structure of a nearby charge. That stage, with its finds carried to nearby charges, lowered the first supercell's own state by 0.18 eV at +2. Since the first supercell's size can decide between close structures, one more of them, at a charge of +6, was relaxed in r²SCAN in a larger one too. No clearly lower state came of that.", "Only its likeliest places and some random ones were calculated, so a lower one may have been missed.", "A guest that takes a host atom's site, and leaves that atom between the others, can count as this defect too, but the search often misses such forms. The values aren't compared with those of the two as separate defects, which may cost less.", "Only the nearest neighbours are listed, so longer bonds may be left out.", "Every value leaves out spin–orbit coupling, which in r²SCAN hardly changes the host's gap.", "The host was relaxed with its symmetry kept. On a coarser k-mesh that both codes took, VASP's gap with the supercell's PAW files differs from our DFT code's in HSE06 by +0.002 eV (+0.0%), and in DD-RSH-CAM by +0.007 eV (+0.1%).", "DD-RSH-CAM's share of exact exchange comes from the electronic permittivity in r²SCAN, and wasn't made self-consistent. Fitted to the screening in the random-phase approximation on r²SCAN's bands, its inverse range is 1.49 Å⁻¹.", "The search can still miss a lower structure. In 91 settled defects of a random sample, twelve further random starting structures at each charge that they held lowered the least energy at some Fermi level by over 0.1 eV in 11, in r²SCAN's first supercell. The median of those falls was 0.4 eV (17% of the gap), and the largest 1.9 eV. Counting unstable charges too, 27 of 424 states fell by over 0.1 eV. This record's values include no such further random structures.", "At a charge of +2, the stage with random starts replaced the search's earlier state, for a gain of under 0.5 eV. That earlier state didn't go on to any larger supercell or hybrid, where it could be the lower. ", "To scale any error here, 0.1 eV is 1.8% of this crystal's gap in HSE06. The tests and other runs of ours that the methods' notes cite mostly used earlier builds of the programs."], "on r²SCAN": ["Aligned by the mean electrostatic potential, HSE06's valence-band top lies 0.72 eV below r²SCAN's, and its conduction-band bottom 0.40 eV above r²SCAN's, whose gap is 4.59 eV with the supercell's settings. Unless it is said below, a deep level stays put while those edges move, so its depth changes by that edge's shift.", "With r²SCAN, VASP also relaxed the states that are stable or nearly so in a larger supercell, of 144 atoms whose images lie 12.7 Å apart, and corrected them likewise. That changed their energies by −0.50 eV at +6, −0.29 eV at +5, −0.23 eV at +4, −0.25 eV at +3, −0.18 eV at +2, −0.06 eV at +1 and 0.00 eV at 0. The results include those changes, while the structures and the relaxation that follows a capture are the first cell's. Any other charge takes the change of the nearest one that was repeated. Counting from the valence-band top, the first cell alone gave (+6/+5) at 0.23 eV; (+5/+4) at 1.35 eV; (+4/+3) at 1.76 eV; (+3/+2) at 3.66 eV; (+2/+1) at 3.84 eV; (+1/0) at 4.72 eV. Not all of that is settled. A still larger cell might move (+6/+5), (+2/+1) and the formation energy by up to as much again, either way.", "At a charge of +4, with two unpaired electrons and 94% of the atoms' spin on one Cr, it has 6 O at 1.80 to 2.04 Å. At a charge of +3, with three unpaired electrons and 92% of the atoms' spin on one Cr, it has 6 O at 1.92 to 1.96 Å. At a charge of +5, with three unpaired electrons and 63% of the atoms' spin on one Cr, it has 6 O at 1.79 to 2.04 Å. At a charge of +2, with two unpaired electrons and 85% of the atoms' spin on one Cr, it has 6 O at 1.94 to 2.02 Å. At a charge of +6, it has 4 O at 1.71 Å.", "Of that relaxation, 0.36 eV is the correction for the cell's size, mostly for the ions' polarisation beyond it. The motion and its forces are only those within the cell. By the forces that set off that motion, the phonons' mean energy is 62 meV, and so the Huang–Rhys factor is 15. That makes the band 0.57 eV wide at half its height in the cold, and 0.63 eV at 300 K. The two states' parabolas cross 2.0 eV up, which is the classical barrier to capture without light. Any error in HSE06's gap passes into these energies. Stiff modes rule the phonons' mean energy, so the Huang–Rhys factor is a lower bound. This isn't the light of a transition within Cr's own d or f shells, which wasn't calculated. The hole is taken from its band's edge, though by this method it first traps itself in this crystal, by 0.48 eV, which would lower the zero-phonon line by as much. In our tests of an earlier version of this method in GaN, emission peaks were 0.15 to 0.9 eV too low, or 4 to 26% of its gap.", "Where Cr has a partly filled d or f shell, its levels are less sure, since r²SCAN misplaces such a shell. At a charge of +6 the search's last stage found a form 1.5 eV lower in PBEsol. It isn't counted, since it moved atoms too far out for this cell, may have distorted the crystal as a whole, or didn't settle in r²SCAN, so such a state isn't ruled out, and the energy and levels at that charge may be off by as much. No run was made at a negative charge, since the search stops where PBEsol shows no level of the defect's own for more electrons, so such a state isn't ruled out. At a charge of +6 the correction for the cell's size is 3.6 eV. It takes the charge as a point, and hasn't been tested here at so high a charge, so what rests on that state is less sure than usual.", "At a charge of +6 a lower form was found that couldn't be counted, so its energy and levels aren't settled. A form at a charge of +6, which couldn't be counted, may leave +5 unstable, so the energy and levels at +5 aren't settled.", "These numbers aren't settled, and are only for information. The charges that came out stable are +6, +5, +4, +3, +2, +1 and 0. With the Fermi level at the valence-band top, the formation energy came out at −11.83 eV at a charge of +6 and −11.39 eV at +5. Counted from the valence-band top, the runs put the level (+6/+5) at 0.45 eV and the level (+5/+4) at 1.41 eV.", "With the Fermi level less than 2.74 eV above the valence-band top its energy is below zero, so it would form until it had pushed the Fermi level back.", "The size correction reaches 3.6 eV in the first supercell, so the energy at a charge of +6, +5 and +4 is less sure. The charge +2 is stable by only 0.12 eV, which is within this method's error, so it may not be stable at all. Its structure at a charge of +1 and 0 isn't described here, and may differ by bonds that are broken or made. HSE06 often makes so wide a gap too narrow, by a few tenths of an eV or, in the widest, by over 2 eV, so levels may lie further from one edge or both than is given, and one just inside the true gap may be missed. The edges' error also passes into the formation energies of charged states, and of those with a shallow or localised carrier.", "The chemical potentials rest on energies at 0 K in r²SCAN, by our DFT code, of the elements, the host and any competing phases, each relaxed within its symmetry and searched for lower magnetic states in small cells. Those phases were picked from lists of known and predicted crystals by earlier calculations and learned potentials' estimates, so one may have been missed. Unmeasured cells that seem to be only the host with a little of the guest weren't counted."], "on HSE06": ["Our DFT code then relaxed the perfect cell and 14 of the defect's structures in HSE06, on the same lattice. The perfect cell's atoms moved by up to 0.02 Å, which gained 0.02 eV, and the defect's structures were given the same moves beforehand. The valence-band top and the gap of 5.71 eV are HSE06's by our DFT code for the crystal's own cell, whose atoms were relaxed likewise, but on a k-mesh and with its symmetry kept. That hardly changed the gap.", "The study in r²SCAN has these doubts. At a charge of +6 a lower form was found that couldn't be counted, so its energy and levels aren't settled. A form at a charge of +6, which couldn't be counted, may leave +5 unstable, so the energy and levels at +5 aren't settled. The hybrid started only from its structures and what those became in the other hybrid, so a level beside a charge of +6 and +5 isn't settled here either.", "At each structure's end our DFT code searched for a lower electronic state, with the net spin free. The atoms were held in that search, so it can miss a state that is lower only once they have moved. For the states that count it found none more than 0.03 eV lower.", "At a charge of +4 the defect was also relaxed from the structure and spin that it has in DD-RSH-CAM, which gave no clearly lower state that it holds tightly. At a charge of 0 the defect was also relaxed from the structure and spin that it has in DD-RSH-CAM, which gave no clearly lower state that it holds tightly.", "With r²SCAN, VASP also relaxed the states that are stable or nearly so in a larger supercell, of 144 atoms whose images lie 12.7 Å apart, and corrected them likewise. That changed their energies by −0.50 eV at +6, −0.29 eV at +5, −0.23 eV at +4, −0.25 eV at +3, −0.18 eV at +2, −0.06 eV at +1 and 0.00 eV at 0. HSE06 wasn't run in that cell, and its energies at those charges are given the same changes. A still larger cell might move a level by up to as much again, either way. Any other charge takes the change of the nearest one that was repeated.", "As the Fermi level rises through the gap, the defect's charge seems to go from +5 to +4, then +3, then +2, then +1, then 0. (+5/+4) isn't settled, and came out 1.36 eV above the valence-band top and 4.35 eV below the conduction-band bottom. (+4/+3) lies 1.43 eV above the valence-band top and 4.28 eV below the conduction-band bottom. (+3/+2) lies 3.87 eV above the valence-band top and 1.84 eV below the conduction-band bottom. (+2/+1) lies 4.21 eV above the valence-band top and 1.50 eV below the conduction-band bottom. (+1/0) lies 5.04 eV above the valence-band top and 0.67 eV below the conduction-band bottom. No negative state was found to be stable in the gap.", "Not all of that study's levels are settled.", "At a charge of +4, with two unpaired electrons and 88% of the atoms' spin on one Cr, it has 6 O at 1.79 to 2.03 Å. At a charge of +5, with three unpaired electrons and 59% of the atoms' spin on one Cr, it has 6 O at 1.78 to 2.03 Å. At a charge of +3, with three unpaired electrons and 85% of the atoms' spin on one Cr, it has 6 O at 1.93 to 1.97 Å. At a charge of +2, with two unpaired electrons and 82% of the atoms' spin on one Cr, it has 6 O at 1.95 to 2.02 Å. At a charge of +1, with one unpaired electron and 86% of the atoms' spin on one Cr, it has 6 O at 2.03 to 2.09 Å.", "At a charge of +6 it can rearrange, but the best such structure that was found misses being stable by 0.62 eV where it comes nearest: it has 4 O at 1.67 Å.", "The defect's own relaxation in HSE06 gained 0.10 eV at +6, 0.03 eV at +5, 0.04 eV at +4, 0.03 eV at +3, 0.02 eV at +2, 0.02 eV at +1 and 0.02 eV at 0.", "At a charge of +2 the defect can capture a hole from the valence-band top, which frees 3.87 eV. The atoms then move, by 2.5 amu^½ Å in mass-weighted distance, and give 1.02 eV to phonons, so the emission peaks at 2.85 eV. Of that relaxation, 0.38 eV is the correction for the cell's size, mostly for the ions' polarisation beyond it. The motion and its forces are only those within the cell. By the forces that set off that motion, the phonons' mean energy is 64 meV, and so the Huang–Rhys factor is 16. That makes the band 0.60 eV wide at half its height in the cold, and 0.66 eV at 300 K. The two states' parabolas cross 2.0 eV up, which is the classical barrier to capture without light. Any error in HSE06's gap passes into these energies. Stiff modes rule the phonons' mean energy, so the Huang–Rhys factor is a lower bound. This isn't the light of a transition within Cr's own d or f shells, which wasn't calculated. This hybrid's light, as it's calculated here, wasn't checked against measurement.", "Where Cr has a partly filled d or f shell, its levels are less sure, since its starting structures and spins come from semilocal functionals, and a hybrid too can misplace such a shell. At a charge of +6 the search's last stage found a form 1.5 eV lower in PBEsol. It isn't counted, since it moved atoms too far out for this cell, may have distorted the crystal as a whole, or didn't settle in r²SCAN, so such a state isn't ruled out, and the energy and levels at that charge may be off by as much. No run was made at a negative charge, since the search stops where PBEsol shows no level of the defect's own for more electrons, so such a state isn't ruled out. At a charge of +5 the correction for the cell's size is 0.8 eV. It takes the charge as a point, and hasn't been tested here at so high a charge, so what rests on that state is less sure than usual.", "HSE06 often makes so wide a gap too narrow, by a few tenths of an eV or, in the widest, by over 2 eV, so levels may lie further from one edge or both than is given, and one just inside the true gap may be missed.", "The search can miss holes that are trapped on separate anions, and the hybrid was given a further start for them only where its notes say so, on one choice of atoms. So a state with several holes may lie lower than any here, by some tenths of an eV or more, which would move or add levels on the valence band's side."], "on DD-RSH-CAM": ["Our DFT code then relaxed the perfect cell and 13 of the defect's structures in DD-RSH-CAM, on the same lattice. The perfect cell's atoms moved by up to 0.03 Å, which gained 0.08 eV, and the defect's structures were given the same moves beforehand. The valence-band top and the gap of 6.64 eV are DD-RSH-CAM's by our DFT code for the crystal's own cell, whose atoms were relaxed likewise, but on a k-mesh and with its symmetry kept. That widened the gap by 0.03 eV. DD-RSH-CAM's share of exact exchange falls from 100% at short range to 20% at long range, which is the inverse of the crystal's electronic permittivity, and is half way between at 0.3 Å. Where a band edge is made of d levels whose shell isn't full, DD-RSH-CAM's gap can be far too wide: by 1 to 3 eV in the monoxides from MnO to NiO (Liu et al., 2020, J. Phys.: Condens. Matter 32, 015502). In our tests it is 0.7 eV too wide in TiO₂, whose shell is empty, and in LiCoO₂, whose cobalt has no moment, it is 6.5 eV where HSE06 gives 4.2.", "The study in r²SCAN has these doubts. At a charge of +6 a lower form was found that couldn't be counted, so its energy and levels aren't settled. A form at a charge of +6, which couldn't be counted, may leave +5 unstable, so the energy and levels at +5 aren't settled. The hybrid started only from its structures and what those became in the other hybrid, so a level beside a charge of +6 and +5 isn't settled here either.", "At each structure's end our DFT code searched for a lower electronic state, with the net spin free. The atoms were held in that search, so it can miss a state that is lower only once they have moved. For the states that count it found none more than 0.03 eV lower.", "At a charge of 0 the defect was also relaxed from the structure and spin that it has in HSE06, which gave no clearly lower state that it holds tightly.", "With r²SCAN, VASP also relaxed the states that are stable or nearly so in a larger supercell, of 144 atoms whose images lie 12.7 Å apart, and corrected them likewise. That changed their energies by −0.50 eV at +6, −0.29 eV at +5, −0.23 eV at +4, −0.25 eV at +3, −0.18 eV at +2, −0.06 eV at +1 and 0.00 eV at 0. DD-RSH-CAM wasn't run in that cell, and its energies at those charges are given the same changes. A still larger cell might move a level by up to as much again, either way. Any other charge takes the change of the nearest one that was repeated.", "As the Fermi level rises through the gap, the defect's charge seems to go from +5 to +4, then +3, then +2, then +1, then 0. (+5/+4) isn't settled, and came out 1.61 eV above the valence-band top and 5.03 eV below the conduction-band bottom. (+4/+3) lies 1.87 eV above the valence-band top and 4.77 eV below the conduction-band bottom. (+3/+2) lies 4.85 eV above the valence-band top and 1.79 eV below the conduction-band bottom. (+2/+1) lies 5.30 eV above the valence-band top and 1.34 eV below the conduction-band bottom. (+1/0) lies 5.85 eV above the valence-band top and 0.79 eV below the conduction-band bottom. No negative state was found to be stable in the gap.", "That puts (+6/+5) 5.26 eV, (+5/+4) 4.29 eV, (+4/+3) 3.97 eV, (+3/+2) 1.98 eV, (+2/+1) 1.75 eV and (+1/0) 0.93 eV below HSE06's conduction-band bottom. Not all of that study's levels are settled.", "At a charge of +4, with four unpaired electrons and 66% of the atoms' spin on one Cr, it has 6 O at 1.90 to 1.98 Å. At a charge of +5, with three unpaired electrons and 61% of the atoms' spin on one Cr, it has 6 O at 1.78 to 2.02 Å. At a charge of +3, with three unpaired electrons and 88% of the atoms' spin on one Cr, it has 6 O at 1.93 to 1.97 Å. At a charge of +2, with two unpaired electrons and 83% of the atoms' spin on one Cr, it has 6 O at 1.94 to 2.02 Å. At a charge of +1, with one unpaired electron and 79% of the atoms' spin on one Cr, it has 6 O at 2.03 to 2.08 Å.", "The defect's own relaxation in DD-RSH-CAM gained 0.27 eV at +6, 0.11 eV at +5, 0.09 eV at +4, 0.08 eV at +3, 0.05 eV at +2, 0.04 eV at +1 and 0.10 eV at 0.", "At a charge of +4 the defect can capture an electron from the conduction-band bottom, which frees 4.77 eV. The atoms then move, by 5.0 amu^½ Å in mass-weighted distance, and give 1.68 eV to phonons, so the emission peaks at 3.08 eV. Of that relaxation, 0.10 eV is the correction for the cell's size, mostly for the ions' polarisation beyond it. The motion and its forces are only those within the cell. By the forces that set off that motion, the phonons' mean energy is 52 meV, and so the Huang–Rhys factor is 32. That makes the band 0.70 eV wide at half its height in the cold, and 0.80 eV at 300 K. The two states' parabolas cross 1.4 eV up, which is the classical barrier to capture without light. Any error in DD-RSH-CAM's gap passes into these energies. Stiff modes rule the phonons' mean energy, so the Huang–Rhys factor is a lower bound. This isn't the light of a transition within Cr's own d or f shells, which wasn't calculated. This hybrid's light, as it's calculated here, wasn't checked against measurement.", "Where Cr has a partly filled d or f shell, its levels are less sure, since its starting structures and spins come from semilocal functionals, and a hybrid too can misplace such a shell. At a charge of +6 the search's last stage found a form 1.5 eV lower in PBEsol. It isn't counted, since it moved atoms too far out for this cell, may have distorted the crystal as a whole, or didn't settle in r²SCAN, so such a state isn't ruled out, and the energy and levels at that charge may be off by as much. No run was made at a negative charge, since the search stops where PBEsol shows no level of the defect's own for more electrons, so such a state isn't ruled out. At a charge of +5 the correction for the cell's size is 0.9 eV. It takes the charge as a point, and hasn't been tested here at so high a charge, so what rests on that state is less sure than usual.", "The search can miss holes that are trapped on separate anions, and the hybrid was given a further start for them only where its notes say so, on one choice of atoms. So a state with several holes may lie lower than any here, by some tenths of an eV or more, which would move or add levels on the valence band's side."]}, "run_times": ["HSE06 single point, with a search for lower states, in our DFT code, 2 runs (60 to 61 atoms): 186 to 1,186 s each on 8 vCPUs (AMD EPYC, Intel Xeon).", "HSE06 relaxation, with a search for lower states, in our DFT code, 16 runs (60 to 61 atoms): 112 to 2,109 s each on 8 vCPUs (AMD EPYC, Intel Xeon).", "HSE06 band edges of the host in our DFT code (6 atoms): 7 s on 16 vCPUs (AMD EPYC).", "HSE06 relaxation of the host's own cell in our DFT code (6 atoms): 18 s on 8 vCPUs (AMD EPYC).", "HSE06 band edges of the host in our DFT code (6 atoms): 16 s on 8 vCPUs (AMD EPYC).", "DD-RSH-CAM single point, with a search for lower states, in our DFT code, 2 runs (60 to 61 atoms): 276 to 376 s each on 8 vCPUs (AMD EPYC).", "DD-RSH-CAM relaxation, with a search for lower states, in our DFT code, 14 runs (60 to 61 atoms): 160 to 5,160 s each on 8 vCPUs (AMD EPYC, Intel Xeon).", "DD-RSH-CAM band edges of the host in our DFT code (6 atoms): 8 s on 16 vCPUs (AMD EPYC).", "DD-RSH-CAM relaxation of the host's own cell in our DFT code (6 atoms): 31 s on 8 vCPUs (Intel Xeon).", "DD-RSH-CAM band edges of the host in our DFT code (6 atoms): 13 s on 8 vCPUs (AMD EPYC).", "HSE06 single point of a reference in our DFT code (2 atoms): 29 s on 8 vCPUs (AMD EPYC).", "r²SCAN single point, with a search for lower states, in our DFT code, 8 runs (60 to 61 atoms): 42 to 182 s each on 8 vCPUs (Intel Xeon).", "r²SCAN single point of a reference in our DFT code (2 atoms): 8 s on 8 vCPUs (AMD EPYC).", "G₀W₀ of the host in our DFT code (6 atoms): 6 s on 16 vCPUs (AMD EPYC).", "G₀W₀ of a doped supercell in our DFT code (61 atoms): 40 s on 16 vCPUs (Intel Xeon)."]}